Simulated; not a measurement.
{"formula": "C12H16OSe2", "space_group": "P-1", "property": "band gap", "method": {"name": "HSE06, without phonons or spin–orbit coupling, but for the values that name the coupling", "program": "dft", "known_error": ""}, "notes": ["HSE06's band edges were sought on its k-mesh, at points where the ground state's bands lie at or near their edges, and where its own levels pointed to a narrower gap. So a place that symmetry doesn't fix is usually taken from those bands, and is only rough.", "Coordinates of k are in the reciprocal axes of the conventional cell."], "values": {"band_gap_eV": 3.87, "gap_type": "indirect", "valence_top_at": "zone-boundary point k = (0, 0.5, 0)", "conduction_bottom_at": "near k = (0.25, −0.54, 0.35)", "least_direct_gap_eV": 3.91, "least_direct_gap_at": "near k = (0.2, 0.47, 0.09)", "band_gap_with_spin_orbit_eV": 3.87}, "structure": {"cell": {"a": 7.84, "b": 7.897, "c": 9.859, "alpha": 107.34, "beta": 92.03, "gamma": 90.66}, "sites": [["C", "2i", 0.0134, 0.4446, 0.3139], ["C", "2i", 0.0144, 0.1443, 0.8935], ["C", "2i", 0.0888, 0.8982, 0.6121], ["C", "2i", 0.1564, 0.1823, 0.8101], ["C", "2i", 0.1867, 0.3684, 0.3251], ["C", "2i", 0.1899, 0.0664, 0.6749], ["C", "2i", 0.2577, 0.3358, 0.8651], ["C", "2i", 0.3212, 0.11, 0.5985], ["C", "2i", 0.3561, 0.9477, 0.1112], ["C", "2i", 0.366, 0.1362, 0.2077], ["C", "2i", 0.3882, 0.3777, 0.7878], ["C", "2i", 0.4193, 0.2649, 0.6532], ["H", "2i", 0.0001, 0.5646, 0.4024], ["H", "2i", -0.0014, 0.479, 0.2149], ["H", "2i", 0.0002, 0.0033, 0.8811], ["H", "2i", 0.0443, 0.0876, 0.3594], ["H", "2i", 0.0301, 0.2186, 1.0055], ["H", "2i", 0.0982, 0.852, 0.4969], ["H", "2i", 0.2079, 0.3396, 0.4268], ["H", "2i", 0.2324, 0.4254, 0.9694], ["H", "2i", 0.2839, 0.4687, 0.3216], ["H", "2i", 0.3085, 0.9402, 0.004], ["H", "2i", 0.3439, 0.0208, 0.4935], ["H", "2i", 0.4096, 0.1397, 0.3156], ["H", "2i", 0.4596, 0.2134, 0.1683], ["H", "2i", 0.4648, 0.4979, 0.833], ["H", "2i", 0.482, 0.889, 0.1048], ["H", "2i", 0.481, 0.7029, 0.4094], ["O", "2i", 0.203, 0.2124, 0.2102], ["Se", "2i", 0.1853, 0.7154, 0.6926], ["Se", "2i", 0.2076, 0.7897, 0.1785]], "relaxed_in": "r²SCAN+rVV10", "starting_structure": "a measured one from the Crystallography Open Database"}, "ground_state": {"method": "r²SCAN+rVV10", "program": "dft", "energy_above_hull_meV_per_atom": 160, "band_gap_eV": 3.04, "magnetic_order": "none"}, "notes_on_the_results": {"notes": ["Spin–orbit coupling doesn't change the gap in r²SCAN on this structure, and so is taken not to change HSE06's."]}, "run_times": {"this_property": ["HSE06 single point with band energies (62 atoms, 12 k-points, bands at 8 k-points): 28 s on 16 vCPUs (AMD EPYC).", "r²SCAN single point, 2 runs (62 atoms): 5 s (18 k-points) and 18 s (72 k-points) on 16 vCPUs (AMD EPYC).", "r²SCAN single point with band energies, 3 runs (62 atoms, 18 k-points): from 17 s (bands at 15 k-points) to 25 s (bands at 79 k-points) on 16 vCPUs (Intel Xeon), summing to 62 s.", "r²SCAN+SOC single point with band energies (62 atoms, 18 k-points, with a search for the band edges over many further k-points): 17 s on 16 vCPUs (AMD EPYC).", "Together these used 35 vCPU-minutes.", "Of these, the runs added for a study of the band edges with spin–orbit coupling (methods run: r²SCAN, r²SCAN+SOC) used 27 vCPU-minutes.", "A calculation may also rest on runs that weren't added for it."]}}